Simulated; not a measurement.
{"formula": "NiIr2Pt", "space_group": "Pmm2", "property": "band gap", "method": {"name": "HSE06, without phonons or spin–orbit coupling", "program": "dft", "known_error": "In our tests HSE06 closed several narrow gaps, of up to 0.3 eV, and an optical one of 0.75 eV. A zero can also be false where the real crystal has a lower symmetry."}, "caution": "The crystal's structure or ground state is in some doubt; see the notes after the results.", "structure": {"cell": {"a": 2.714, "b": 3.76, "c": 5.36}, "sites": [["Ni", "1a", 0, 0, 0], ["Ir", "1a", 0, 0, 0.4828], ["Ir", "1d", 0.5, 0.5, 0.2462], ["Pt", "1d", 0.5, 0.5, 0.7556]], "relaxed_in": "r²SCAN", "starting_structure": "a calculated one from the Alexandria database"}, "values": {"band_gap_eV": 0.0}, "ground_state": {"method": "r²SCAN", "program": "dft", "energy_above_hull_meV_per_atom": 72, "band_gap_eV": 0.0, "band_gap_with_spin_orbit_eV": 0.0, "magnetic_order": "ferromagnetic", "kind_of_order_is_decided_in_this_method": false}, "notes_on_the_results": {"notes": ["Neither spin has a gap at the Fermi level in HSE06.", "The remaining notes are on the crystal's structure and ground state.", "The magnetic order is undecided, since the lowest states are too close to rank with confidence. DFT often gives a metal weak moments that the real one lacks, so this one's may not be real."]}, "run_times": {"this_property": ["HSE06 single point with band energies (4 atoms, 256 k-points, bands at 10 k-points, spin-polarised): 36 s on 16 vCPUs (AMD EPYC).", "HSE06 single point (4 atoms, 256 k-points, spin-polarised): 26 s on 16 vCPUs (AMD EPYC).", "Together these used 17 vCPU-minutes."]}}